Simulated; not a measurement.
{"formula": "RbTlI2", "space_group": "P4/mmm", "property": "spin–orbit splittings at the band edges", "method": {"name": "r²SCAN with spin–orbit coupling", "program": "dft", "known_error": "In our tests on 11 semiconductors with no atom heavier than tellurium, r²SCAN's split-off energies were typically 5% under the measured ones (in Carrier and Wei, arXiv:cond-mat/0403409), while its gaps are usually too narrow, and its spin splittings have had only one test against measurement (Sakano et al., arXiv:1205.3005)."}, "notes": ["The bands, and so the gap, were made self-consistent with spin–orbit coupling, with no atom moved.", "The crystal has an inversion, which with time reversal keeps every level twofold, so no band's spins are split.", "The remaining notes are on the crystal's structure and ground state.", "Without spin–orbit coupling, the gap in r²SCAN+rVV10 of a halide of Tl or Pb is typically about 10% too narrow.", "With spin–orbit coupling a gap in r²SCAN+rVV10 is usually too narrow, so it needn't be nearer the real one than the gap without."], "values": {"r²SCAN_gap_without_the_coupling_eV": 2.38, "r²SCAN_gap_with_the_coupling_eV": 1.8, "valence_top_at": "M", "conduction_bottom_at": "Z", "valence_spin_splitting_meV": 0, "valence_spin_splitting_coefficient_α_eV_Å": 0, "conduction_spin_splitting_meV": 0, "conduction_spin_splitting_coefficient_α_eV_Å": 0}, "structure": {"cell": {"a": 6.024, "c": 4.278}, "sites": [["Rb", "1a", 0, 0, 0], ["Tl", "1c", 0.5, 0.5, 0], ["I", "2e", 0, 0.5, 0.5]], "relaxed_in": "r²SCAN+rVV10", "starting_structure": "a calculated one from the Alexandria database"}, "ground_state": {"method": "r²SCAN+rVV10", "program": "dft", "energy_above_hull_meV_per_atom": 9, "magnetic_order": "none"}, "notes_on_the_results": {"notes": ["Without the coupling, the conduction edge at Z has three levels within 861 meV. With it, the second pair of levels there lies 1.14 eV higher than the first, and the third 1.57 eV higher. The closest fit to one threefold level has a split-off energy of 1.11 eV. That doesn't count as a value, since levels so far apart may be unrelated, and fit by chance.", "Without the coupling, the valence edge isn't a threefold level that lies clear of the other bands, so it gets no split-off energy."]}, "run_times": {"this_property": ["r²SCAN single point, 2 runs (4 atoms): 6 s (54 k-points) and 7 s (216 k-points) on 4 vCPUs (Intel Xeon).", "r²SCAN single point with band energies, 3 runs (4 atoms, 54 k-points): from 4 s (bands at 12 k-points) to 7 s (bands at 57 k-points) on 4 vCPUs (Intel Xeon), summing to 17 s.", "r²SCAN+SOC single point with band energies (4 atoms, 54 k-points, with a search for the band edges over many further k-points): 4 s on 16 vCPUs (Intel Xeon).", "Together these used 3.1 vCPU-minutes."]}}